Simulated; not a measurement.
{"formula": "Sr2Mn2CuAs2O2", "space_group": "I-4m2", "property": "magnetic moments under pressure", "method": {"name": "r²SCAN, from cells of slightly less and more volume with the shape and atoms relaxed, at 0 K", "program": "dft", "known_error": "In our tests of r²SCAN on three strongly magnetic metals, the net moment's fall with pressure was within 12% of the measured one in two of them, but three times too small in YFe₂, and in 29 crystals whose d ln m/d ln V was 1 or more, another meta-GGA found no magnetic order in half, and typically differed by a factor of two in the rest."}, "notes": ["The remaining notes are on the crystal's structure and ground state.", "r²SCAN can give a metal moments that are too large, or that the real one lacks, and can choose the wrong order."], "structure": {"cell": {"a": 4.059, "c": 18.593}, "sites": [["Sr", "4e", 0, 0, 0.4099], ["Mn", "2a", 0, 0, 0], ["Mn", "2c", 0, 0.5, 0.25], ["Cu", "2d", 0, 0.5, 0.75], ["As", "4e", 0, 0, 0.1706], ["O", "4f", 0, 0.5, 0.5004]], "relaxed_in": "r²SCAN", "starting_structure": "a calculated one from the Materials Project"}, "values": {"log_moment_slope_with_log_volume": 0.25, "hydrostatic_bulk_modulus_GPa": 75.1}, "ground_state": {"method": "r²SCAN", "program": "dft", "energy_above_hull_meV_per_atom": 0, "magnetic_order": "ferrimagnetic"}, "notes_on_the_results": {"notes": ["With 2% less and more volume (steps of 0.02 in ln V), and the shape and atoms relaxed, in the same magnetic order, the pressure changes by +1.55 and −1.45 GPa, which is a bulk modulus of 75.1 GPa. Each 1% of volume changes a by 0.22% and c by 0.57%.", "The integral of the spin density's size, which is 1.01 μB per atom, changes by −0.53% when squeezed and by +0.49% when stretched, so d ln m/d ln V is 0.25. The net moment changes by −0.042 and +0.029 μB per formula unit."]}, "run_times": {"this_property": ["r²SCAN relaxation in a fixed cell, 5 runs (9 atoms, 576 k-points, spin-polarised): from 21 s to 40 s (both of those: 2 steps) on 16 vCPUs, summing to 2.6 min."]}}